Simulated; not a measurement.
{"formula": "Hf2Zr2C3", "space_group": "C2/m", "property": "optical response and colour of a metal", "method": {"name": "r²SCAN", "program": "dft", "known_error": "In our tests on 21 metals, its reflectance near 633 nm missed the measured one by 4 percentage points in the median, but by 19 to 28 in copper, TiN and AuAl₂, and in an earlier test by 38 in VN."}, "notes": ["The spectrum is that of independent particles, without local fields or spin–orbit coupling. The free electrons' damping isn't calculated, but taken as 0.1 eV. The transitions between bands are smeared by 0.1 eV, and their lifetimes, which would smooth peaks and dips, are left out.", "A reflectance is a flat surface's at normal incidence, and the colour is that of its mirror reflection in daylight. They and ε are means over polarisations. The film is free-standing and has that mean ε, and the sunlight is AM1.5G. The sphere is far smaller than the wavelength, and a value for a range is a mean over photon energy.", "The lowest plasmon is taken as the first energy at which ε₁ rises through zero with an ε₂ under 2, or under 5 if that zero is sharp. The strongest peak of energy loss can lie far higher. Over 8 eV ε₁ often grazes zero, so the plasmon can be many eV wide, and another zero could have counted. Its energy hasn't been tested against measurement."], "structure": {"cell": {"a": 10.983, "b": 3.335, "c": 5.704, "beta": 100.93}, "sites": [["Hf", "4i", 0.1347, 0, 0.3637], ["Zr", "4i", 0.3759, 0, 0.118], ["C", "2a", 0, 0, 0], ["C", "4i", 0.2521, 0, 0.7438]], "relaxed_in": "r²SCAN", "starting_structure": "a calculated one from the Alexandria database"}, "values": {"unscreened_plasma_energy_of_free_electrons_eV": 3.83, "least_unscreened_plasma_energy_over_polarisations_eV": 2.57, "polarisation_of_plasmon_and_onset": "in the direction in which the crystal conducts best", "lowest_plasmon_eV": 16.59, "interband_onset_eV": null, "reflectance_percent": {"450 nm": 39, "550 nm": 41, "633 nm": 42, "650 nm": 43}, "permittivity_at_633_nm": {"ε1": 4.9, "ε2": 13}, "interband_ε2": {"0.5 eV": 21, "0.75 eV": 13, "1 eV": 14, "1.25 eV": 17, "1.5 eV": 17, "2 eV": 13, "3 eV": 11, "5 eV": 8.7}, "colour_CIELAB": {"L*": 70, "a*": 0, "b*": 2, "C*": 2}, "sunlight_absorbed_by_an_opaque_piece_percent": 53, "daylight_through_a_10_nm_film_percent": 33, "width_of_hyperbolic_range_eV": 0.0, "absorption_of_a_small_sphere_in_water_um2_per_um3": {"400 to 700 nm": 15, "700 to 1350 nm": 6.9}, "mean_interband_ε2_from_800_to_2500_nm": 16}, "ground_state": {"method": "r²SCAN", "program": "dft", "energy_above_hull_meV_per_atom": 18, "magnetic_order": "none"}, "notes_on_the_results": {"notes": ["The free electrons' plasma energy is 3.83 eV (4.8 at 4° from a, 3.9 along b and 2.6 nearly perpendicular to the ab plane). The plasmon is given for light polarised in the direction in which the crystal conducts best. That polarisation's ε₁ first rises through zero at 1.06 eV, but with an ε₂ of 17 that is too damped to count as a plasmon. The lowest zero that is sharp, or has little loss, is the plasmon at 16.59 eV.", "Up to 8 eV, the mean ε₂ of the transitions between bands has a local peak of 17 at 1.4 eV. For light polarised in the direction in which the crystal conducts best, the ε₂ of the transitions between bands is already over 1 at 0.3 eV, the lowest energy that is looked at, so no onset is given. A clear window, in which it stays under 1 just above the plasmon, is looked for only where the plasmon lies under 5 eV.", "At 633 nm, depending on the polarisation, the reflectance runs from 38 to 45%, a contrast of 6 points by the unrounded values.", "The absorption of a small sphere of it in water has no strong, clear peak between 0.5 and 5 eV, but rises to 42 μm² per μm³ by 5 eV. The sphere's plasmon needs ε₁ near −3.5 and a small ε₂.", "From 6.94 eV to 7.80 eV, ε₁ is negative for one polarisation and positive for another, and that is the widest of several such stretches. But to count as hyperbolic it has to be larger in size than ε₂ in both, and no such range is 0.05 eV wide. Within that stretch it comes nearest at 7.64 eV, where ε is −0.49 + 8.1i at 26° from a and 0.43 + 8.0i along b."]}, "run_times": {"this_property": ["r²SCAN single point with independent-particle optics (7 atoms, 648 k-points, 52 empty bands): 48 min on 4 vCPUs (AMD EPYC)."]}}